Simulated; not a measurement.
{"formula": "TlAcS2", "space_group": "R-3m", "property": "spin–orbit splittings at the band edges", "method": {"name": "r²SCAN with spin–orbit coupling", "program": "dft", "known_error": "In our tests on 11 semiconductors with no atom heavier than tellurium, r²SCAN's split-off energies were typically 5% under the measured ones (in Carrier and Wei, arXiv:cond-mat/0403409), while its gaps are usually too narrow, and its spin splittings have had only one test against measurement (Sakano et al., arXiv:1205.3005)."}, "notes": ["The bands, and so the gap, were made self-consistent with spin–orbit coupling, with no atom moved.", "The crystal has an inversion, which with time reversal keeps every level twofold, so no band's spins are split.", "Coordinates of k are in the reciprocal axes of the conventional cell.", "The remaining notes are on the crystal's structure and ground state.", "The gap in r²SCAN+rVV10 is typically 20 to 30% too narrow, by our tests."], "structure": {"cell": {"a": 4.41, "c": 21.95}, "sites": [["Tl", "3a", 0, 0, 0], ["Ac", "3b", 0, 0, 0.5], ["S", "6c", 0, 0, 0.2383]], "relaxed_in": "r²SCAN+rVV10", "starting_structure": "a calculated one from the Alexandria database"}, "values": {"r²SCAN_gap_without_the_coupling_eV": 2.52, "r²SCAN_gap_with_the_coupling_eV": 2.43, "valence_top_at": "zone-boundary point k = (0, 0, 1.5)", "conduction_bottom_at": "near k = (0, 0.35, 0.73)", "valence_spin_splitting_meV": 0, "valence_spin_splitting_coefficient_α_eV_Å": 0, "conduction_spin_splitting_meV": 0, "conduction_spin_splitting_coefficient_α_eV_Å": 0}, "ground_state": {"method": "r²SCAN+rVV10", "program": "dft", "energy_above_hull_meV_per_atom": 44, "magnetic_order": "none"}, "notes_on_the_results": {"notes": ["Without the coupling, neither edge is a threefold level that lies clear of the other bands, so no split-off energy is given."]}, "run_times": {"this_property": ["r²SCAN single point, 2 runs (4 atoms): 3 s (108 k-points) and 5 s (338 k-points) on 4 vCPUs (AMD EPYC).", "r²SCAN single point with band energies, 2 runs (4 atoms, 108 k-points): 4 s (bands at 23 k-points) and 5 s (bands at 69 k-points) on 4 vCPUs (AMD EPYC).", "r²SCAN+SOC single point with band energies (4 atoms, 108 k-points, with a search for the band edges over many further k-points): 16 s on 16 vCPUs (AMD EPYC).", "Together these used 5.4 vCPU-minutes."]}}